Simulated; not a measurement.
{"formula": "La3Pd3Si", "space_group": "C2/m", "property": "Bader charges", "method": {"name": "r²SCAN, with Bader's analysis of the density", "program": "our DFT code", "known_error": "In our tests on over 100 crystals, our DFT code's and VASP's mean charges of an element differed by 0.01 e in the median, and by about 0.3 e at most, in perchlorates, where our DFT code's match a calculation with all the electrons."}, "notes": ["Sites are numbered by element in the order of the structure's list, and are given only where an element's atoms differ by 0.05 e or more.", "A Bader charge is not an oxidation state: in a salt it's usually smaller, and in an alloy it also counts how the atoms share the space.", "Our own script averages the atoms' charges, and gives any maximum of the density on a bond between two like atoms of a non-metal or metalloid to those atoms.", "Electrons between the atoms, as in an electride, count as an atom's unless the density has a maximum there."], "values": {"mean_charges_e": {"La": 1.4, "Pd": -1.27, "Si": -0.38}, "charges_of_unlike_sites_e": {"La1": 1.44, "La2": 1.37, "La3": 1.37, "Pd1": -1.05, "Pd2": -1.38, "Pd3": -1.38}, "mean_basin_volumes_Å3": {"La": 23.7, "Pd": 26.3, "Si": 18.9}}, "structure": {"cell": {"a": 11.203, "b": 4.166, "c": 15.274, "beta": 108.52}, "sites": [["La", "4i", 0.0213, 0, 0.3858], ["La", "4i", 0.1007, 0, 0.9227], ["La", "4i", 0.2403, 0, 0.2322], ["Pd", "4i", 0.3147, 0, 0.4667], ["Pd", "4i", 0.3791, 0, 0.9255], ["Pd", "4i", 0.4665, 0, 0.7609], ["Si", "4i", 0.255, 0, 0.614]], "relaxed_in": "r²SCAN", "starting_structure": "a calculated one from the Alexandria database"}, "ground_state": {"method": "r²SCAN", "program": "our DFT code", "energy_above_hull_meV_per_atom": 59, "magnetic_order": "none"}, "run_times": {"this_property": ["Our DFT code, r²SCAN single point with Bader charges (14 atoms, 288 k-points): 43 s on 16 vCPUs (Intel Xeon)."]}}